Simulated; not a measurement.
{"material": "P6₃/mmc Hf(0001) on Pm-3m ScPt₃(111)", "family": "joints between two conductors", "design": {"substrate": "ScPt3", "film": "Hf", "fit": 1}, "method": "One abrupt interface between two stoichiometric slabs in vacuum, at 0 K, with the film strained to the substrate. Indices are on the axes of each space group's standard setting. Each crystal was relaxed beforehand in r²SCAN+rVV10 in VASP. The learned potential PET-MAD ranked its faces and endings, and with D3 chose the arrangement, and but for magnetic metals and some other magnets set the film's thinning and inner displacements and each slab's far face, which DFT holds as they are. r²SCAN+rVV10 in our DFT code (PAW, 480 eV, dipole correction) relaxed up to 6 Å on each side of the interface, and the same atoms of each slab alone, for up to three pairs of endings. The values are those of the pair with the highest work of separation less the cost of its two cuts, which is the potential's less what the bare slabs gain in DFT.", "check_against_measurements": {"summary": "The works were compared with published values for 30 pairs. The 6 pairs of solid elements, whose values rest on estimated surface energies, were 0.27 J/m² off (root mean square), but the 24 of a metal on a carbide, nitride or boride, mostly measured as liquid drops and then raised by 28% (the median by which the solid metals' calculated surface energies exceed their liquids' measured surface tensions), were 1.3 J/m² too high on average, and their differences hardly beat predicting none (1.15 against 1.26 J/m²). The work functions of 41 faces, nearly all of elements, were 0.31 eV off, and 0.11 eV too low on average. Works between other compounds, and the distance, are unchecked. About a fifth of the library was added after this comparison: most of its magnets, ordered alloys and semimetals, every crystal of over 24 atoms, and those with Pr, Nd or a noble gas.", "properties": {"work of separation": {"bar": "missed, with an error in a change of 1.18 J/m², against a bar of 0.45 and 1.44 for predicting no change", "least_change_taken_as_resolved": "1.45 J/m²"}, "contact potential": {"bar": "missed, with an error in a change of 0.41 eV, against a bar of 0.30 and 0.82 for predicting no change", "least_change_taken_as_resolved": "0.45 eV"}}}, "warnings": ["Nothing tests whether the two crystals would react, or whether this interface could be grown. Other faces, endings or oxygen contents can give very different values."], "substrate": {"formula": "ScPt3", "space_group": "Pm-3m", "lattice_lengths_A": [3.973, 3.973, 3.973], "face": "(111)", "cells_in_the_ending": 1, "outer_planes_before_relaxing": "ScPt₃, ScPt₃ at 2.3 Å", "bare_work_function_eV": 4.93}, "film": {"formula": "Hf", "space_group": "P6_3/mmc", "lattice_lengths_A": [3.183, 3.183, 5.022], "face": "(0001)", "cells_in_the_ending": 1, "outer_planes_before_relaxing": "Hf, Hf at 2.5 Å", "note": "The lattice lengths are the unstrained crystal's, and the bare levels the strained film's.", "bare_work_function_eV": 4.55}, "fit": "3 cells of Hf(0001) on 1 of ScPt₃(111), with [01-10] along [10-1], in 27.3 Å² and 39 atoms; the film is strained by +1.9% and +1.9% in the plane and −0.7% along its normal", "values": {"work_of_separation_J_per_m2": 4.92, "shortest_distance_across_A": 2.75, "contact_potential_eV": -0.38}, "standard_errors": {}, "definitions": {"work_of_separation_J_per_m2": "The energy to part the interface into two relaxed slabs, with the film still strained.", "shortest_distance_across_A": "The shortest distance between an atom of the substrate and one of the film.", "contact_potential_eV": "The film's work function less the substrate's, on the bare faces that join."}, "search": ["the learned potential PET-MAD, with D3's dispersion, relaxed 32 placings, and has a work of separation of 4.81 J/m² for this one", "ScPt₃ ends, before relaxing and in one cell of its face, in ScPt₃, ScPt₃ at 2.3 Å", "Hf ends, before relaxing and in one cell of its face, in Hf, Hf at 2.5 Å"], "other_endings": [], "bonding": "shortest distance across 2.75 Å (Hf–Pt, the film's atom first); contacts within 1.17 times their covalent radii and 0.7 Å of both atoms' shortest: Hf–Pt 21.9 per nm² at 2.75–2.77 Å, Hf–Sc 3.7 per nm² at 2.86 Å", "structure": {"cell_A": [[5.619, 0.0, 0.0], [-2.81, 4.866, 0.0], [0.0, 0.0, 38.4]], "symbols": "Sc Pt Pt Pt Sc Pt Pt Pt Sc Pt Pt Pt Sc Pt Pt Pt Sc Pt Pt Pt Sc Pt Pt Pt Hf Hf Hf Hf Hf Hf Hf Hf Hf Hf Hf Hf Hf Hf Hf", "substrate_atoms": 24, "positions_from_the_learned_potential_A": [[2.81, 1.63, 7.26], [-1.38, 4.04, 7.29], [-0.0, 1.66, 7.29], [1.38, 4.04, 7.29], [-0.0, 3.25, 9.53], [4.21, 0.82, 9.57], [2.81, 3.24, 9.57], [1.41, 0.82, 9.57], [0.0, 0.0, 11.84], [1.4, 2.43, 11.84], [2.81, 0.0, 11.84], [4.21, 2.43, 11.84], [2.81, 1.62, 14.14], [-1.4, 4.06, 14.14], [-0.0, 1.62, 14.14], [1.4, 4.06, 14.14], [0.0, 3.24, 16.47], [4.19, 0.82, 16.42], [2.81, 3.22, 16.42], [1.42, 0.83, 16.42], [2.81, 4.86, 18.43], [1.44, 2.46, 18.95], [2.76, 0.02, 18.95], [4.21, 2.37, 18.95], [2.79, 4.86, 31.14], [3.73, 3.24, 28.75], [5.61, 0.0, 26.2], [3.73, 3.24, 23.68], [2.78, 4.86, 21.33], [2.79, 1.62, 31.14], [0.92, 4.86, 28.75], [2.8, 1.62, 26.2], [0.91, 4.86, 23.68], [2.79, 1.62, 21.18], [-0.02, 3.24, 31.14], [0.92, 1.62, 28.75], [-0.01, 3.24, 26.2], [0.92, 1.62, 23.67], [-0.02, 3.24, 21.15]], "relaxed_positions_A": [[2.81, 1.63, 7.26], [-1.38, 4.04, 7.29], [-0.0, 1.66, 7.29], [1.38, 4.04, 7.29], [-0.0, 3.25, 9.53], [4.21, 0.82, 9.57], [2.81, 3.24, 9.57], [1.41, 0.82, 9.57], [0.0, 0.0, 11.84], [1.4, 2.43, 11.84], [2.81, 0.0, 11.84], [4.21, 2.43, 11.84], [2.81, 1.62, 14.14], [-1.4, 4.06, 14.14], [0.0, 1.62, 14.14], [1.4, 4.06, 14.14], [-0.0, 3.24, 16.46], [4.18, 0.83, 16.42], [2.81, 3.22, 16.43], [1.43, 0.83, 16.43], [2.8, 4.87, 18.42], [1.43, 2.45, 18.93], [2.78, 0.03, 18.92], [4.2, 2.4, 18.93], [2.78, 4.86, 31.07], [3.72, 3.24, 28.68], [5.6, -0.0, 26.13], [3.72, 3.28, 23.64], [2.79, 4.87, 21.28], [2.78, 1.62, 31.07], [0.91, 4.86, 28.68], [2.79, 1.62, 26.13], [0.94, 4.86, 23.64], [2.79, 1.62, 21.18], [-0.03, 3.24, 31.07], [0.91, 1.62, 28.68], [-0.02, 3.24, 26.13], [0.89, 1.61, 23.63], [-0.02, 3.24, 21.13]], "largest_force_eV_per_A": 0.032}, "run_times": ["structure search with the learned potential PET-MAD and D3 (39 atoms): 139 s on 16 vCPUs (AMD EPYC).", "r²SCAN+rVV10 relaxation of a slab in our DFT code, 3 runs (15 to 39 atoms): 24 to 166 s each on 16 vCPUs (AMD EPYC, Intel Xeon).", "r²SCAN+rVV10 single point of a slab in our DFT code, 3 runs (15 to 39 atoms): 31 to 178 s each on 16 vCPUs (AMD EPYC, Intel Xeon)."]}